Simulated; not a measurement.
{"property": "capture of carriers at a defect's level", "host": "wurtzite GaN", "formula": "GaN", "space_group": "P6_3mc", "defect": "Si on a site of Ga next to a vacancy of Ga", "symbol": "Si_Ga–v_Ga", "level": "(+1/0)", "series": ["Capture at the levels of Si_Ga–v_Ga in wurtzite GaN", "Capture at the (+1/0) level of Si_Ga in wurtzite GaN, alone and with a neighbouring defect", "Capture at the (+1/0) level of v_Ga in wurtzite GaN, alone and with a neighbouring defect"], "method": "Every value is calculated by DFT, and not measured, in our plane-wave PAW DFT code. Each is under its method's name: the screened hybrid HSE06; DD-r²SCAN, which is r²SCAN with a share of 1/ε∞ = 0.184 of unscreened exact exchange; the middle-range hybrid HISS; or plain r²SCAN, whose gap is too narrow. The cell has 156 sites, on r²SCAN's lattice, with one mean-value k-point and smooth cutoffs centred on 480 eV (HSE06 and HISS) and 510 eV (DD-r²SCAN and r²SCAN). Each charge's start came from a search of many sites, shapes and spins in r²SCAN and HSE06, on an earlier build. HSE06 relaxed those starts. To find two states that a downhill path joins, one charge's structure is then given the other charge and relaxed. Each method relaxed both states at those spins, and followed each along the line through the minima, with closed shells kept unpolarised. Lower electronic states were searched for at both minima's structures, and not at the other points. The points take a looser SCF tolerance than the default, which moved a test's energy by under 0.2 meV. Where the carrier leaves its orbital on the defect, the difference of the two curves is extended as a straight line. Levels have Kumagai and Oba's correction (Phys. Rev. B 89, 195205), and count from that method's own band edges. The ions beyond the cell are added, as a second vibration that a point charge displaces, to the relaxation energies, Huang–Rhys factors, light, barriers and cross-sections. Cross-sections follow Alkauskas, Yan and Van de Walle (Phys. Rev. B 90, 075202), on each method's anharmonic curves. All take HSE06's electron–phonon coupling with the bands within 26 meV of the edge, uncorrected for the cell's charge, and a point charge's Sommerfeld factor at HSE06's harmonic mean mass. That analysis is by our own code. There is no spin–orbit coupling, dispersion term, vibrational entropy or narrowing of the gap by vibrations.", "lab_check": {"result": "This kind missed most of the marks that were set before it was compared with measurements. Only its levels passed. The figures are HSE06's, mostly for Si, Ge and GaN, and no gate oxide or silicon nitride was checked.", "levels": "Passed in HSE06 and DD-r²SCAN, and missed in the other two. 55 of 57 were found, and missed by 0.13 eV on average (10% of the gap), and by up to 0.67. DD-r²SCAN's missed by 0.13, HISS's by 0.18 and r²SCAN's by 0.28. Differences within a host missed by 0.14 eV, which is 90% of their mean size, though those over 0.2 eV had the right sign in 93% of pairs. The only three in oxides (Ga₂O₃ and ZnO) were all about 0.4 eV too shallow (34 to 71% of their depth). HSE06's gaps of GaN and AlN are 8% too narrow, and the other hybrids' 5 to 16% too wide. Oxides' gaps may be further off.", "relaxation_energies": "Missed. 20 were too large by 0.17 eV on average (53% of the measured mean), as an offset and not a factor, and the other hybrids' were larger still. In GaN about 0.07 eV of that comes from how the measured ones are defined. Changes within a host were good to 28%, and those over 0.1 eV had the right sign in 96% of pairs. Ten phonon energies were 37% too low, largely as they leave out the ions beyond the cell.", "light": "Missed. All 16 energies were too low, by 0.45 eV on average (17%; DD-r²SCAN's missed by 12% and HISS's by 11%) and by up to 1.3 in ZnO, though changes over 0.2 eV within a host all had the right sign. Ten widths in GaN were within 11% on average, but their order was unreliable.", "cross_sections": "Missed badly. 30 of 44 got a value. The 16 that release under three times their relaxation energy were off by a median factor of 10, and by up to 10⁵. The other 14 were off by a median factor of about 6,000, and by up to 10¹⁰ or more, nearly all too low, as were all 7 at attractive centres.", "barriers": "Missed. The cross-sections' own had a value for only 11, which missed by 0.02 eV on average, or as much as their size. Of the 16 classical barriers on the curves, 8 were under 0.1 eV, and the rest were 0.12 to 2.3 eV. So a high barrier or a small cross-section here doesn't show that the real capture is slow."}, "known_error": "A random sample, of 69 levels of 25 defects, was repeated in HSE06 in a cell about twice as large, at one k-point. In gaps over 2 eV the levels moved by 0.3% of the gap on average, the relaxation energies by 1.5% of their mean and the barriers by 5% of theirs. In narrower gaps those were 1.3%, 7% and 27%, the last mostly in a few cases. Cross-sections typically moved under twofold, but at worst by over 10⁵ (in Ge). By the later, fuller set of those repeats, about one in nine distances between the minima, and one in seven Huang–Rhys factors, moved by 10% or more. Searching 26 crossings in all coordinates changed their barriers by about 20% of their mean, and lowered 5 by over 0.1 eV. In a small cell, VASP's HSE06 repeated 172 sums of the two relaxation energies to 0.3% of their mean in the wider gaps, and to 0.5% in the narrower. In one more it ended in another electronic state, and was 55% higher. A barrier that rests on an extended curve is rough. Searching 61 defects again, with three times the random moves, found a lower state at 7 of their 183 stable charges (4%).", "definitions": "Q is the mass-weighted distance along the straight line from the higher charge's minimum (x = 0) to the lower's (x = 1). A charge's relaxation energy is its energy at the other's structure above its own minimum. Its phonon energy is from the cell's curvature along Q about that minimum, and its Huang–Rhys factor counts the phonons in its relaxation. A barrier on the curves is the least classical energy at which the two states meet, with the carrier at its band's edge. Tunnelling or a crossing off the line can make a real activation energy far lower, and a repulsive centre's field adds to it. Marcus's is (released − λ)²/4λ, for the mean relaxation energy λ, where the two are within twofold. A capture is inverted if it releases more than the final charge's relaxation energy. Light's energies are vertical ones, between the level and that band's edge. They're given where they lie in the gap and both charges keep the carrier on the defect, and don't show that it glows. A width is at half height, for a Gaussian. It takes one vibration along the line for all those in the cell, and so is narrower than they would give wherever soft and stiff ones both take part. A cross-section is for direct capture by many phonons alone, into one final structure, and is the coefficient over √(3kT/m), with the density-of-states mass. It leaves out capture through excited or hydrogen-like states, other vibrations, Auger capture and light, so a real one can be far larger. The carrier is taken to be in its band, though many oxides trap holes by themselves. A host's atom between the sites, with an empty site beside it, has sometimes just swung aside by about 1 Å, with its bonds whole. A small v is a vacancy.", "notes_with_values_in_HSE06_unless_they_name_another_method": ["Some of these results are doubtful; see the notes after them."], "band_gap_eV": {"HSE06": 3.21, "DD-r²SCAN": 3.69, "HISS": 4.06, "r²SCAN": 2.36}, "level_above_valence_band_eV": {"HSE06": 0.95, "DD-r²SCAN": 1.26, "HISS": 1.43, "r²SCAN": 0.38}, "distance_between_the_minima_u½Å": {"HSE06": 1.82, "DD-r²SCAN": 1.83, "HISS": 1.84, "r²SCAN": 1.36}, "longest_move_of_an_atom_Å": {"HSE06": 0.17, "DD-r²SCAN": 0.16, "HISS": 0.13, "r²SCAN": 0.11}, "part_of_each_relaxation_energy_from_ions_beyond_the_cell_eV": 0.14, "states": [{"charge": 1, "net_spin_μB": 1, "structure_in_HSE06": "One Si lies on a 4-fold site of Ga, with 4 N at 1.70 to 1.81 Å. A 4-fold site of Ga is empty, 3.18 Å from the Si.", "relaxation_energy_eV": {"HSE06": 0.6, "DD-r²SCAN": 0.64, "HISS": 0.72, "r²SCAN": 0.36}, "phonon_energy_meV": {"HSE06": 35, "DD-r²SCAN": 36, "HISS": 38, "r²SCAN": 32}, "Huang_Rhys_factor": {"HSE06": 15.0, "DD-r²SCAN": 16.0, "HISS": 17.0, "r²SCAN": 8.3}}, {"charge": 0, "net_spin_μB": 2, "structure_in_HSE06": "One Si lies on a 4-fold site of Ga, with 4 N at 1.69 to 1.80 Å. A 4-fold site of Ga is empty, 3.19 Å from the Si.", "relaxation_energy_eV": {"HISS": 0.72, "r²SCAN": 0.33}, "phonon_energy_meV": {"HSE06": 34, "DD-r²SCAN": 36, "HISS": 39, "r²SCAN": 30}, "Huang_Rhys_factor": {"HSE06": 12.0, "DD-r²SCAN": 13.0, "HISS": 16.0, "r²SCAN": 7.9}}], "electron_capture": {"reaction": "Si_Ga–v_Ga(+1) + e⁻ → Si_Ga–v_Ga(0)", "centre": "attractive", "energy_released_eV": {"HSE06": 2.26, "DD-r²SCAN": 2.43, "HISS": 2.63, "r²SCAN": 1.98}, "barrier_rests_on_an_extended_curve_in": "HSE06, DD-r²SCAN and HISS", "barrier_on_the_curves_eV": {"HSE06": "1.0 to 1.8, by whether the extension is straight or follows the carrier's eigenvalue, whose 1.0 is usually the nearer", "DD-r²SCAN": "1.1 to 1.6, by whether the extension is straight or follows the carrier's eigenvalue, whose 1.1 is usually the nearer", "r²SCAN": "over 2.5"}, "Marcus's_barrier_eV": {"HSE06": 1.37, "DD-r²SCAN": 1.39, "HISS": 1.26, "r²SCAN": 1.95}, "emitted_light_eV": {"HSE06": 1.78, "DD-r²SCAN": 1.87, "HISS": 1.91, "r²SCAN": 1.65}, "its_width_at_0_K_eV": {"HISS": 0.43, "r²SCAN": 0.32}, "absorbed_light_that_frees_the_carrier_eV": {"HSE06": 2.86, "DD-r²SCAN": 3.08, "HISS": 3.35, "r²SCAN": 2.34}, "no_cross_section": "No usable electron–phonon coupling was obtained."}, "hole_capture": {"reaction": "Si_Ga–v_Ga(0) + h⁺ → Si_Ga–v_Ga(+1)", "centre": "neutral", "energy_released_eV": {"HSE06": 0.95, "DD-r²SCAN": 1.26, "HISS": 1.43, "r²SCAN": 0.38}, "barrier_rests_on_an_extended_curve_in": "HSE06 and r²SCAN", "barrier_on_the_curves_eV": {"HSE06": 0.05, "r²SCAN": 0.0}, "Marcus's_barrier_eV": {"HSE06": 0.08, "DD-r²SCAN": 0.18, "HISS": 0.17, "r²SCAN": 0.0}, "emitted_light_eV": {"HSE06": 0.35, "DD-r²SCAN": 0.61, "HISS": 0.71}, "its_width_at_0_K_eV": {"DD-r²SCAN": 0.41, "HISS": 0.44}, "absorbed_light_that_frees_the_carrier_eV": {"HSE06": 1.43, "DD-r²SCAN": 1.82, "HISS": 2.15, "r²SCAN": 0.71}, "no_cross_section": "No usable electron–phonon coupling was obtained."}, "agreement_between_methods": {"the_level_lies": {"in the gap's lower half": "HSE06, DD-r²SCAN, HISS and r²SCAN"}, "the_lower_barrier_on_the_curves_is": {"the hole's": "HISS and r²SCAN"}, "the_electron's_capture_is": {"inverted": "HSE06, DD-r²SCAN, HISS and r²SCAN"}, "the_hole's_capture_is": {"inverted": "HSE06, DD-r²SCAN, HISS and r²SCAN"}, "range_of_λ_among_the_hybrids_as_percent_of_its_mean": 29}, "atoms_in_HSE06": {"orbital_that_takes_the_carrier": "By Löwdin's projections at x = 0.5 and one k-point, which can make like atoms differ, it has 76% on N6 (mostly p), and 3% on the half of the atoms that is furthest from the defect.", "bonds_and_near_distances_that_change_most_Å_from_+1_to_0": ["N6–N7 3.597 → 3.455", "N6–N5 3.587 → 3.446", "N6–Ga2 1.939 → 1.869", "Ga3–N6 1.934 → 1.865", "N6–N1 3.496 → 3.434", "N6–Ga1 1.929 → 1.868", "N4–Ga1 1.979 → 2.021", "Ga1–N8 1.967 → 2.006", "Ga2–N9 1.952 → 1.987"], "shortest_distances_between_a_vacancy's_neighbours_Å": ["N–N 3.50 → 3.43 (3.18 in the perfect crystal)", "N–N 3.59 → 3.45 (3.18 in the perfect crystal)", "N–N 3.60 → 3.45 (3.18 in the perfect crystal)", "N–N 3.51 → 3.55 (3.18 in the perfect crystal)", "N–N 3.61 → 3.60 (3.18 in the perfect crystal)", "N–N 3.66 → 3.70 (3.18 in the perfect crystal)"], "columns": "atom | place at x = 0, in Å from the defect's middle | move to x = 1, in Å | moments at x = 0 and 1, in μB | Bader charges likewise", "nearest_atoms": ["Si1 | 0.78 1.39 -0.01 | 0.00 0.01 0.00 | 0.00 0.00 | 3.12 3.12", "N1 | -0.64 0.66 -0.60 | 0.00 0.05 -0.03 | 0.01 0.01 | -1.95 -1.96", "N2 | 0.84 3.09 -0.57 | 0.01 0.01 0.00 | 0.00 0.00 | -1.91 -1.91", "N3 | 2.27 0.55 -0.58 | 0.00 0.00 0.00 | 0.00 0.00 | -1.91 -1.91", "N4 | 0.82 1.39 1.80 | 0.00 0.00 -0.01 | 0.00 0.00 | -1.91 -1.91", "N5 | 1.01 -2.43 -0.71 | 0.00 0.00 0.00 | 0.76 0.75 | -1.21 -1.22", "N6 | -0.78 -1.40 2.22 | 0.00 -0.02 -0.17 | -0.75 0.09 | -1.22 -1.62", "N7 | -2.59 -2.44 -0.71 | 0.00 0.00 0.00 | 0.76 0.75 | -1.21 -1.22", "Ga1 | -0.78 0.50 2.56 | -0.01 -0.11 -0.04 | -0.02 0.00 | 1.70 1.69", "Ga2 | -2.43 -2.34 2.62 | 0.09 0.04 -0.03 | -0.02 0.00 | 1.70 1.69", "Ga3 | 0.86 -2.34 2.62 | -0.09 0.04 -0.03 | -0.02 0.00 | 1.70 1.69", "N8 | -0.77 0.46 4.52 | 0.00 0.00 0.00 | -0.03 0.01 | -1.67 -1.68", "N9 | -2.38 -2.32 4.57 | -0.01 -0.01 0.01 | -0.03 0.00 | -1.67 -1.69", "N10 | 0.82 -2.31 4.57 | 0.01 -0.01 0.01 | -0.03 0.00 | -1.67 -1.69"]}, "curves_in_HSE06": {"columns": "x | Q in u½Å | the cell's energy in eV above its own minimum, of Si_Ga–v_Ga(+1) | of Si_Ga–v_Ga(0). Brackets mark a point that the curve leaves out, as one charge's electrons are changing their state there or before it, and a dash one that wasn't obtained.", "points": ["-2.37 | -4.31 | 2.590 | (3.352)", "-1.73 | -3.14 | 1.394 | (2.077)", "-1.13 | -2.05 | 0.598 | (1.198)", "-0.55 | -0.99 | 0.141 | (0.642)", "0.00 | 0.00 | 0.000 | (0.335)", "0.25 | 0.45 | 0.029 | 0.215", "0.50 | 0.91 | 0.117 | 0.104", "0.75 | 1.36 | 0.261 | 0.027", "1.00 | 1.82 | 0.459 | 0.000", "1.57 | 2.85 | (1.064) | 0.153", "2.13 | 3.87 | (1.685) | 0.605", "2.71 | 4.92 | – | 1.399", "3.33 | 6.04 | – | 2.596"]}, "host_crystal": {"primitive_cell_Å": ["3.1839 0.0000 0.0000", "-1.5920 2.7574 0.0000", "0.0000 0.0000 5.1846"], "supercell_matrix": [[3, -1, 1], [-2, -3, 2], [1, -2, -2]], "nearest_image_Å": 12.6, "means_over_directions_in_r²SCAN": {"optical_permittivity": 5.43, "static_permittivity": 9.95, "mean_longitudinal_optical_phonon_meV": 91}, "masses_of_one_band_and_valley_in_HSE06": {"electron": {"density_of_states": 0.2, "harmonic_mean": 0.2}, "hole": {"density_of_states": 1.4, "harmonic_mean": 0.51}}}, "notes_on_the_results": {"notes_with_values_in_HSE06_unless_they_name_another_method": ["In the search for starts Si_Ga–v_Ga(+1) had another spin within 0.1 eV, so its spin is undecided.", "In r²SCAN the search's lowest Si_Ga–v_Ga(+1) had a net spin of 3 μB, but that method's values here are at HSE06's spin.", "Si_Ga–v_Ga(+1) has opposed moments, and may be a broken-symmetry stand-in for its true spin state.", "In the search for starts Si_Ga–v_Ga(0) had another spin within 0.1 eV, so its spin is undecided.", "In HSE06, DD-r²SCAN and HISS Si_Ga–v_Ga(0) changes its electronic state on the way to the conduction band, probably as its remaining hole hops to the carrier's atom. Its curve is extended from before that change."]}, "run_times": ["HSE06 relaxation and search for lower electronic states in our DFT code, 3 runs (155 atoms): 23 to 28 s each on one H100.", "HSE06 in our DFT code: both charges' relaxations, the points of both curves, and the searches for lower electronic states (155 atoms): 230 s on one H100.", "HSE06 relaxation of the perfect supercell, and band edges in the primitive cell, in our DFT code (156 atoms): 19 s on one H200.", "HSE06 electron–phonon couplings with the band edges in our DFT code (155 atoms): 149 s on one H100.", "DD-r²SCAN in our DFT code: both charges' relaxations, the points of both curves, and the searches for lower electronic states (155 atoms): 277 s on one H100.", "DD-r²SCAN relaxation of the perfect supercell, and band edges in the primitive cell, in our DFT code (156 atoms): 17 s on one H200.", "HISS in our DFT code: both charges' relaxations, the points of both curves, and the searches for lower electronic states (155 atoms): 285 s on one H100.", "HISS relaxation of the perfect supercell, and band edges in the primitive cell, in our DFT code (156 atoms): 28 s on one H200.", "r²SCAN in our DFT code: both charges' relaxations, the points of both curves, and the searches for lower electronic states (155 atoms): 1,616 s on 32 vCPUs (Intel Xeon Platinum 8488C).", "r²SCAN relaxation of the perfect supercell, and band edges in the primitive cell, in our DFT code (156 atoms): 12 s on one H200."]}